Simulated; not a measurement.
{"formula": "NiRu3P8", "space_group": "P2/m", "property": "optical response and colour of a metal", "method": {"name": "r²SCAN", "program": "dft", "known_error": "In our tests on 21 metals, its reflectance near 633 nm missed the measured one by 4 percentage points in the median, but by 19 to 28 in copper, TiN and AuAl₂, and in an earlier test by 38 in VN."}, "notes": ["The spectrum is that of independent particles, without local fields or spin–orbit coupling. The free electrons' damping isn't calculated, but taken as 0.1 eV. The transitions between bands are smeared by 0.1 eV, and their lifetimes, which would smooth peaks and dips, are left out.", "A reflectance is a flat surface's at normal incidence, and the colour is that of its mirror reflection in daylight. They and ε are means over polarisations. The film is free-standing and has that mean ε, and the sunlight is AM1.5G. The sphere is far smaller than the wavelength, and a value for a range is a mean over photon energy.", "The lowest plasmon is taken as the first energy at which ε₁ rises through zero with an ε₂ under 2, or under 5 if that zero is sharp."], "values": {"unscreened_plasma_energy_of_free_electrons_eV": 2.5, "least_unscreened_plasma_energy_over_polarisations_eV": 1.45, "polarisation_of_plasmon_and_onset": "in the direction in which the crystal conducts best", "lowest_plasmon_eV": null, "interband_onset_eV": null, "reflectance_percent": {"450 nm": 46, "550 nm": 44, "633 nm": 42, "650 nm": 42}, "permittivity_at_633_nm": {"ε1": 19, "ε2": 10}, "interband_ε2": {"0.5 eV": 12, "0.75 eV": 10, "1 eV": 5.9, "1.25 eV": 6.6, "1.5 eV": 5.8, "2 eV": 10, "3 eV": 16, "5 eV": 18}, "colour_CIELAB": {"L*": 72, "a*": -1, "b*": -2, "C*": 3}, "sunlight_absorbed_by_an_opaque_piece_percent": 58, "daylight_through_a_10_nm_film_percent": 28, "width_of_hyperbolic_range_eV": 0.0, "absorption_of_a_small_sphere_in_water_um2_per_um3": {"400 to 700 nm": 5.7, "700 to 1350 nm": 3.0}, "mean_interband_ε2_from_800_to_2500_nm": 8.0}, "structure": {"cell": {"a": 5.042, "b": 2.937, "c": 11.643, "beta": 90.08}, "sites": [["Ni", "1a", 0, 0, 0], ["Ru", "1c", 0, 0, 0.5], ["Ru", "2n", 0.4976, 0.5, 0.7544], ["P", "2m", 0.1623, 0, 0.1834], ["P", "2m", 0.1631, 0, 0.6887], ["P", "2n", 0.3265, 0.5, 0.9408], ["P", "2n", 0.3367, 0.5, 0.4358]], "relaxed_in": "r²SCAN", "starting_structure": "a calculated one, made by putting other elements into a structure from the Materials Project or the Crystallography Open Database and relaxing it with the learned potential PET-OMat"}, "ground_state": {"method": "r²SCAN", "program": "dft", "energy_above_hull_meV_per_atom": 40, "magnetic_order": "none"}, "notes_on_the_results": {"notes": ["The free electrons' plasma energy is 2.50 eV (3.3 along b, 2.5 at 5° from a and 1.4 nearly perpendicular to the ab plane). The plasmon is given for light polarised in the direction in which the crystal conducts best. That polarisation's ε₁ first rises through zero at 0.87 eV, but with an ε₂ of 8.7 that is too damped to count as a plasmon. That polarisation has no plasmon up to 22 eV.", "Up to 8 eV, the mean ε₂ of the transitions between bands has a local peak of 22 at 4.1 eV. For light polarised in the direction in which the crystal conducts best, the ε₂ of the transitions between bands is already over 1 at 0.3 eV, the lowest energy that is looked at, so no onset is given.", "At 633 nm, depending on the polarisation, the reflectance runs from 39 to 47%, a contrast of 9 points by the unrounded values.", "Between 0.5 and 5 eV, a small sphere of it in water absorbs with its most prominent peak at 0.88 eV, where its cross-section for each volume is 5.4 μm² per μm³ and ε is 0.31 + 8.5i for the polarisation that absorbs most. By 5 eV that cross-section has risen further, to 29. The sphere's plasmon needs ε₁ near −3.5 and a small ε₂.", "From 4.68 eV to 6.07 eV, ε₁ is negative for one polarisation and positive for another, and that is the widest of several such stretches. But to count as hyperbolic it has to be larger in size than ε₂ in both, and no such range is 0.05 eV wide. Within that stretch it comes nearest at 5.68 eV, where ε is −5.3 + 12i along b and 1.9 + 14i nearly perpendicular to the bc plane."]}, "run_times": {"this_property": ["r²SCAN single point with independent-particle optics (12 atoms, 336 k-points, 74 empty bands): 9.2 min on 16 vCPUs (AMD EPYC)."]}}